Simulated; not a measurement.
{"formula": "Lu2Zr2O7", "space_group": "C2/m", "property": "refractive index and optical absorption", "method": {"name": "r²SCAN by independent particles, moved to HSE06's gap, without excitons, local fields, phonons or spin–orbit coupling", "program": "dft", "known_error": "In our tests on 54 crystals with direct gaps over 1.2 eV, it missed the refractive index measured below the gap by 3% on average, while Abbe numbers were about a quarter too high, and absorption near the edge was often only half the measured."}, "notes": ["r²SCAN puts lutetium's filled 4f level too high, so it may form the valence top here or mix into it, where a real crystal's doesn't.", "The remaining notes are on the crystal's structure and ground state.", "The gap in r²SCAN is typically 20 to 30% too narrow, by our tests."], "structure": {"cell": {"a": 6.856, "b": 9.274, "c": 5.538, "beta": 100}, "sites": [["Lu", "4g", 0, 0.3102, 0], ["Zr", "4i", 0.2572, 0, 0.3993], ["O", "2c", 0, 0, 0.5], ["O", "4i", 0.4422, 0, 0.7356], ["O", "8j", 0.2323, 0.1775, 0.1991]], "relaxed_in": "r²SCAN", "starting_structure": "a calculated one from the Alexandria database"}, "values": {"refractive_index_at_long_wavelengths": 1.87, "electronic_permittivity": 3.49, "refractive_index_at_589_nm": 1.9, "refractive_index_at_589_nm_by_polarisation": {"nearly perpendicular to the ab plane": 1.88, "along b": 1.9, "at 6° from a": 1.91}, "birefringence_at_long_wavelengths": 0.029, "birefringence_at_589_nm": 0.03, "abbe_number": 44, "onset_of_direct_absorption_at_1_per_μm_eV": 6.12, "onset_above_band_gap_eV": 0.31, "onset_of_direct_absorption_at_10_per_μm_eV": 6.7, "direct_absorption_at_589_nm_per_μm": 0, "efficiency_of_an_ideal_solar_cell_0.5_μm_thick_by_direct_absorption_percent": 0.0}, "ground_state": {"method": "r²SCAN", "program": "dft", "energy_above_hull_meV_per_atom": 133, "magnetic_order": "none"}, "notes_on_the_results": {"notes": ["Every transition is moved up by 1.12 eV, which makes the least direct gap 5.94 eV, as in HSE06. The band gap in HSE06 is 5.82 eV, and without phonons nothing is absorbed between the two.", "The transition across r²SCAN's least direct gap, at Γ, is weak: its Kane energy 2|p|²/m is 0.90 eV, as a mean over polarisations. The first transition at that point whose mean Kane energy is 1 eV or more lies 1.01 eV higher.", "Some polarisation reaches 1 per μm at 5.97 eV, and at 6.48 eV all of them do, a spread of 0.51 eV. The first polarisation lies at 29° from a and the last at 44° from c, 85° apart.", "Up to 13 eV, the mean ε₂, smoothed, has a peak of 5.6 at 9.6 eV.", "The onsets share the error of HSE06's gap. In our tests on crystals other than halides to which it gave 4 to 6 eV, HSE06 missed 14 measured band gaps by 0.4 eV on average, nearly always too narrow, and 28 edges of absorption by as much, either way.", "The remaining notes are on the crystal's structure and ground state.", "Another structure of this formula, one built by analogy with a form of Gd₂Zr₂O₇, in space group Fd-3m, lies 26 meV per atom below the crystal."]}, "run_times": {"this_property": ["HSE06 single point with band energies (11 atoms, 36 k-points, bands at 6 k-points): 16 s on 16 vCPUs (AMD EPYC).", "r²SCAN single point with independent-particle optics, 2 runs (11 atoms, 96 k-points): 19 s (1 k-point for the optics, 43 empty bands) and 16 min (57 empty bands) on 4 vCPUs (Intel Xeon).", "Together these used 68 vCPU-minutes."]}}